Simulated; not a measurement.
{"formula": "Cs2PuO2Br4", "space_group": "P2_1/c", "property": "effective masses", "method": {"name": "r²SCAN+rVV10 without spin–orbit coupling or phonons, as the bare bands' conductivity masses, averaged over each edge's carriers at 300 K", "program": "The DFT code and BoltzTraP2 26.3.1"}, "notes": ["A carrier's mass is the harmonic mean over directions.", "The distance to the next band is the least at one k-point, among the states within 0.1 eV of the edge.", "A density-of-states mass is that of one band with both spins which would hold as many carriers.", "The moments are held in their order, which a real crystal may have lost at 300 K. Another order, even of nearly the same energy, can halve or double a heavy mass.", "Values are capped at 50 mₑ. A heavier mass is only rough, and the interpolation's noise can make it far too light.", "In reality an actinide's 5f bands are much changed by spin–orbit coupling and by correlation, which are left out, so the figures for any edge that is made of them are only a rough guide.", "Coordinates of k are in the reciprocal axes of the conventional cell.", "The remaining notes are on the crystal's structure and ground state.", "A partly filled 5f shell has several states in r²SCAN, and a calculation can end in one that is up to 0.1 eV per atom above the lowest, with another gap and another ranking of the magnetic orders.", "r²SCAN puts the filled 5f levels of plutonium too high and the empty ones too low, so the real gap may be much wider than r²SCAN's, as it was by 1.5 to 2 eV in our tests of three dioxides.", "r²SCAN+rVV10 can choose the wrong magnetic order, or give one to a crystal that really has none."], "caution": "Some of these results are doubtful; see the notes after them.", "values": {"electron_mass_mₑ": "over 50", "electron_masses_by_direction_mₑ": {"at 25° from the normal to the bc plane": "over 50", "along b": "over 50", "at 3° from [10−1]": "over 50"}, "electron_density_of_states_mass_mₑ": 16, "effective_density_of_conduction_states_at_300_K_per_cm3": 1.5e+21, "conduction_bottom_at": "Γ", "distance_to_the_next_conduction_band_of_its_spin_eV": 0.0, "distance_to_the_conduction_bottom_of_the_other_spin_eV": 0.35, "hole_mass_mₑ": 9.2, "hole_masses_by_direction_mₑ": {"along b": 6.2, "at 4° from c": 7.4, "at 4° from the normal to the bc plane": 34}, "hole_density_of_states_mass_mₑ": 5.6, "effective_density_of_valence_states_at_300_K_per_cm3": 3.3e+20, "valence_top_at": "near k = (0.22, 0, 0.11)", "distance_to_the_next_valence_band_of_its_spin_eV": 0.0, "distance_to_the_valence_top_of_the_other_spin_eV": 0.14}, "structure": {"cell": {"a": 6.307, "b": 9.667, "c": 9.916, "beta": 104.5}, "sites": [["Cs", "4e", 0.3213, 0.1153, 0.6597], ["Pu", "2a", 0, 0, 0], ["O", "4e", 0.2063, 0.1021, 0.9627], ["Br", "4e", 0.1588, 0.0622, 0.2841], ["Br", "4e", 0.2619, 0.7389, 0.5285]], "relaxed_in": "r²SCAN+rVV10", "starting_structure": "a guess, made by putting other elements into another crystal's structure, and relaxing or resizing it with learned potentials"}, "ground_state": {"method": "r²SCAN+rVV10", "program": "dft", "energy_above_hull_meV_per_atom": 65, "magnetic_order": "ferromagnetic", "kind_of_order_is_decided_in_this_method": false}, "notes_on_the_results": {"notes": ["Electrons, whose edge lies at Γ: 78 mₑ at 25° from the normal to the bc plane, 120 along b and 320 at 3° from [10−1], with a harmonic mean of 120. Their density-of-states mass, that of one band with both spins which would hold as many carriers as all their valleys do, is 15.5 mₑ. At the edge's own wavevector, the next band of its spin lies 0.04 eV higher. Among the states within 0.1 eV of the edge, that vertical distance falls to zero. The other spin's edge lies about 0.35 eV higher.", "HSE06 puts the valence top at zone-boundary point k = (0.5, 0, 0), so the holes' masses may differ from these.", "The gap of these bands, 1.20 eV, is well under HSE06's, 2.16, so their edges may be other states than the real ones, or have other shapes.", "A check of the slopes at some points suggests that the interpolation makes the electrons about 8% too heavy.", "The remaining notes are on the crystal's structure and ground state.", "The ground state's moments on plutonium are the spins alone, without the orbital moments that spin–orbit coupling brings. The real moments on plutonium, and their order, may be quite different, or they may vanish.", "The magnetic order is undecided, since the lowest states are too close to rank with confidence."], "on_the_method": {"known_error": "We have no test on magnets or on bands as narrow as its electrons' and holes', whose masses depend strongly on the functional, and whose real carriers often hop as small polarons."}}, "run_times": {"this_property": ["r²SCAN+rVV10 single point with band energies, 6 runs (18 atoms, 72 k-points, spin-polarised): from 1.8 min (bands at 1 k-point) to 6.3 min (bands at 320 k-points) on 16 vCPUs, summing to 26 min.", "BoltzTraP2, band interpolation and Boltzmann transport (18 atoms, 23 bands, 300 irreducible k-points): 10 s on 4 vCPUs (AMD EPYC).", "Together these used 7.0 vCPU-hours."]}}